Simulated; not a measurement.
{"formula": "Y6RhSn2", "space_group": "P-62m", "property": "electric field gradients and quadrupole couplings", "method": {"name": "r²SCAN", "program": "dft", "known_error": "In our tests on 74 crystals, none a known magnet or with a U, 83 quadrupole couplings lay typically 10% from the measured ones, but small ones can be far off, and in four salts with nearly degenerate d orbitals Fe's Mössbauer splittings were mostly 1.6 to 3 times too large."}, "notes": ["The gradients are for atoms at rest. Vzz is the tensor's principal value of largest size. A site's number counts its element's sites in the structure's order.", "Spin–orbit coupling is left out, which can move the gradients at and beside Sn. In our tests it moved some heavy elements' by next to nothing, and Bi's in Bi₂Se₃ by over half.", "The gradients are those of the magnetic state, whose order, uneven filling of the orbitals or slight distortion can give a site a gradient or an asymmetry that the structure's symmetry forbids. Where it makes a site's atoms differ, the largest is given.", "The remaining notes are on the crystal's structure and ground state.", "r²SCAN can give a metal moments that are too large, or that the real one lacks, and can choose the wrong order."], "caution": "Some of these results are doubtful; see the notes after them.", "structure": {"cell": {"a": 8.385, "c": 4.098}, "sites": [["Y", "3f", 0.4039, 0, 0], ["Y", "3g", 0.7587, 0, 0.5], ["Rh", "1a", 0, 0, 0], ["Sn", "2d", "1/3", "2/3", 0.5]], "relaxed_in": "r²SCAN", "starting_structure": "a calculated one from the Alexandria database"}, "values": {"sites": {"Y1": {"Vzz_1e21_V_per_m2": -1.58, "asymmetry": 0.31}, "Y2": {"Vzz_1e21_V_per_m2": 2.38, "asymmetry": 0.39}, "Rh": {"Vzz_1e21_V_per_m2": 12.6, "asymmetry": 0.0, "Vzz_axis": "along c"}, "Sn": {"Vzz_1e21_V_per_m2": 6.98, "asymmetry": 0.0}}}, "ground_state": {"method": "r²SCAN", "program": "dft", "energy_above_hull_meV_per_atom": 50, "magnetic_order": "ferromagnetic"}, "notes_on_the_results": {"notes": ["By Löwdin's projections, Rh's d orbitals hold 8.41 electrons, and dxy + dx²−y² − (dxz + dyz)/2 − dz² is −0.01, with z along the axis of Vzz. These counts move charge from anions to cations, so they compare only between sites with like neighbours, and to about 0.03 electron. A positive imbalance makes Vzz more positive, but uneven p orbitals, which aren't counted, often outweigh it.", "At Y1, Y2 and Sn, a coarser mesh of k-points may change the gradient by up to a quarter, or by 0.04 × 10²¹ V/m² where it is small."]}, "run_times": {"this_property": ["r²SCAN single point with electric field gradients, 2 runs (9 atoms, spin-polarised): 63 s (1,024 k-points) and 81 s (2,000 k-points) on 16 vCPUs (AMD EPYC).", "r²SCAN single point (9 atoms, 432 k-points, spin-polarised): 1.7 min on 4 vCPUs (AMD EPYC).", "Together these used 45 vCPU-minutes."]}}